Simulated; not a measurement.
{"formula": "MgF2", "space_group": "Pa-3", "property": "refractive index and optical absorption", "method": {"name": "r²SCAN by independent particles, moved to HSE06's gap, without excitons, local fields, phonons or spin–orbit coupling", "program": "dft", "known_error": "In our tests on 54 crystals with direct gaps over 1.2 eV, it missed the refractive index measured below the gap by 3% on average, while Abbe numbers were about a quarter too high, and absorption near the edge was often only half the measured."}, "notes": ["The onsets rest on HSE06's gap, which is too narrow in such halides, and leave out excitons, which lower a real edge and so take back part of that error. In our tests on five, that gap lay from 1.5 eV under the measured edge of absorption to 0.3 above it.", "The remaining notes are on the crystal's structure and ground state.", "A real form can lie above another if it is made at high pressure or temperature. DFT can also misrank two forms, as r²SCAN puts rutile above anatase, and hcp Co above bcc.", "The gap of a halide in r²SCAN is typically 25 to 35% too narrow, by our tests."], "values": {"refractive_index_at_long_wavelengths": 1.4, "electronic_permittivity": 1.97, "refractive_index_at_589_nm": 1.41, "abbe_number": 130, "onset_of_direct_absorption_at_1_per_μm_eV": 9.4, "onset_above_band_gap_eV": 0.01, "onset_of_direct_absorption_at_10_per_μm_eV": 10.23, "direct_absorption_at_589_nm_per_μm": 0, "efficiency_of_an_ideal_solar_cell_0.5_μm_thick_by_direct_absorption_percent": 0.0}, "measured": ["Measured on MgF2 (rutile, P42/mnm): electronic permittivity 1.91.", "Measured on MgF2 (rutile, P42/mnm): electronic permittivity 1.9.", "Measured on MgF2 (P42/mnm): refractive index 1.384 (middle of the visible).", "Measured on MgF2 (tetragonal, P42/mnm): refractive index 1.38 (anisotropic).", "Measured on MgF2 (P42/mnm): refractive index 1.35 (at 4000 nm)."], "structure": {"cell": {"a": 4.936}, "sites": [["Mg", "4a", 0, 0, 0], ["F", "8c", 0.341, 0.341, 0.341]], "relaxed_in": "r²SCAN", "starting_structure": "a calculated one from the Materials Project"}, "ground_state": {"method": "r²SCAN", "program": "dft", "energy_above_hull_meV_per_atom": 57, "magnetic_order": "none"}, "notes_on_the_results": {"notes": ["Every transition is moved up by 1.36 eV, which makes the least direct gap 9.39 eV, as in HSE06. That is also its band gap.", "The transition across r²SCAN's least direct gap, at Γ, is allowed: its Kane energy 2|p|²/m is 6.47 eV, as a mean over polarisations. That is summed over the 3 transitions within about 0.03 eV of the lowest.", "The remaining notes are on the crystal's structure and ground state.", "The crystal lies 57 meV per atom above another structure of this formula, one from the Materials Project in space group P4_2/mnm."]}, "run_times": {"this_property": ["HSE06 single point with band energies (12 atoms, 54 k-points, bands at 2 k-points): 11 s on 16 vCPUs (AMD EPYC).", "r²SCAN single point with independent-particle optics, 2 runs (12 atoms, 128 k-points): 5 s (1 k-point for the optics, 25 empty bands) and 35 s (36 empty bands) on 4 vCPUs (AMD EPYC).", "Together these used 5.6 vCPU-minutes."]}}